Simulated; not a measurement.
{"fragment": "IrCl(CO)3", "formula": "IrC3O3Cl", "covered_by": "CH3*, 6 in the cell, or 5.9 a nm²", "face": "IrAl(110)", "about": "Part of a network of reactions for the thermal atomic layer deposition of IrAl on itself. The slab was cut from the crystal at rev-vdW-DF2's lattice (a = 3.006 Å), and is 6.5 Å thick, with its lowest 50% of atoms held and Al and Ir outermost. In rev-vdW-DF2 it had the lowest surface energy, by only 1 to 3%, of 8 endings of 5 low-index faces that aren't polar, each in its smallest cell, at chemical potentials midway between those of the film's equilibria with its two neighbouring solids. In rev-vdW-DF2's tests of this slab with Cl, CO and an adatom, a finer k-mesh than the energies' moved an energy of adsorption by up to 0.04 eV (2.2%), a wider cell (where the site was the same) by 0.02 eV (1.0%), and more held layers by 0.08 eV (4.1%), where the percentages are of those energies' mean size.", "method": "Plane-wave PAW DFT in our DFT code. rev-vdW-DF2 made the structures and vibrations, from starts that learned potentials proposed, and r²SCAN+rVV10, optB88-vdW and RPBE are single points on those structures. optB88-vdW is close kin to rev-vdW-DF2, so their agreement shows little. RPBE has no dispersion, so it binds large fragments too weakly, to the slab and to each other. A star marks what is adsorbed. Energies are electronic, with no zero-point energy unless they say so. PET-MAD ran with D3 dispersion. The slab is Al32Ir32, with its lowest 32 atoms held, in a cell of 1.02 nm² by 25 Å, with a dipole correction. Its k-mesh is 2×2 shifted for structures and 3×3 for energies, which are extrapolated from a Gaussian smearing of 0.2 eV. Each energy had a search for lower electronic states. rev-vdW-DF2's also tested for a magnet, and the other methods have spin only where it found one. In a bond or a structure the slab's atoms are marked (s) and the layer's (l), and z is from the slab's highest atom under the layer alone. Atoms count as bonded within 1.22 times the sum of their covalent radii plus 0.1 Å, and hollows of different stacking aren't told apart. Wavenumbers are with the slab held still, so by the reduced mass the stretch of a bond to one of its atoms is too low, by up to about half where that atom is much the lighter. The layer is held still too, so the stretch of a heavy atom's bond to one of its light atoms can be several times too low. The layer's copies are spectators, and whatever the equation names is added to them. Every structure has that same count, which stay whole on the slab but are arranged anew, and its energy is taken against the layer alone, as its own search arranged it, which needn't be the lowest way. What is added can squeeze the spectators into the rest of a small cell, which can cost more than on a wide face at this coverage. Only a metal atom that is added, bare or in a complex, may bond to spectators, and not if one of its ligands is their like. Any other bond to one counts as another species, and so as another step. Whether such a layer would form, or last at a process's temperature, isn't tested here.", "the_layer_alone_in_rev-vdW-DF2": {"copies_by_their_bonds": {"C to 1 Ir": 6}}, "known_errors": ["Against 9 binding energies of H, O and small molecules on Ru, Rh and Ir, derived from measurements, the mean absolute error was 0.33 eV (29% of the mean size) in rev-vdW-DF2, 0.49 (43%) in r²SCAN+rVV10, 0.33 (29%) in optB88-vdW and 0.29 (25%) in RPBE. In rev-vdW-DF2, all of them were too strong. RPBE's error is mostly that of NH₃ and two alkanes, which it binds too weakly or not at all. In rev-vdW-DF2, 7 differences between them of over 0.2 eV (0.61 on average) were 25% off, and 100% had the right sign. So rev-vdW-DF2 missed our pass mark (0.2 eV and 25%, with differences under 50% off and 85% right in sign). Trends between faces are barely tested. No measured case had a halogen, a precursor or a large ligand, or was on Mo or a compound.", "In all 26 whole reactions that were checked against tabulated enthalpies (of metal halides, carbonyls and RuO₄), all four methods put the way from the gaseous precursor to the film too far uphill, by a mean 1.6 to 1.9 eV a molecule (47% to 57% of the mean size). Their spread doesn't show this error, and how it's shared among the steps is unknown.", "That check is of clean faces. Among spectators only two values were checked, water's binding among O on Ru and CO's barrier to burning among O on Rh (with 0.44 of a layer, against the measured 0.5), and the mean absolute error was 0.18 eV (20% of the mean size) in rev-vdW-DF2, 0.33 (37%) in r²SCAN+rVV10, 0.18 (21%) in optB88-vdW and 0.27 (30%) in RPBE. These are too few for a pass.", "A lower arrangement may exist. A fragment that is no step's reactant has seldom had such a start.", "Of 161 random states and tops on covered faces, a search twice as long from another seed found one lower by over 0.1 eV for 29 (18%), by 1.12 eV at most, and only a higher one for 25. It found one for 1 of the 2 that had none.", "In 14 random cases with no spin in the narrower cells, VASP's r²SCAN+rVV10 gave the saddles' heights over their two ends within 0.008 eV of this program's on average (1.0% of their mean size), and 0.04 eV at worst."], "search": "The learned potential PET-MAD relaxed 56 starts, and then 32 changes to the lowest. The starts brought the free molecule down onto the layer or into a hole in it, or took its poses from the clean face, so a lower form may lie behind a barrier. One more had DFT's state on the clean face, held while the spectators settled. Some were set aside, as it broke up (1 start). Another learned potential relaxed the lowest again. DFT relaxed 7 of the proposed structures.", "reaction": "IrCl(CO)3(g) → IrCl(CO)3*", "its_energy_eV": {"covered": {"rev-vdW-DF2": -2.62, "r²SCAN+rVV10": -3.22, "optB88-vdW": -2.49, "RPBE": -0.28, "range": "2.94 eV, 137% of their mean size (0.73 eV without RPBE)", "signs": "agree"}, "clean": {"rev-vdW-DF2": -3.05, "r²SCAN+rVV10": -3.49, "optB88-vdW": -2.91, "RPBE": -1.36}}, "rise_from_the_clean_face_eV": {"rev-vdW-DF2": 0.43, "r²SCAN+rVV10": 0.27, "optB88-vdW": 0.42, "RPBE": 1.07, "range": "0.80 eV, 146% of their mean size (0.16 eV without RPBE)", "signs": "agree"}, "entrance": "PET-MAD pressed the molecule through the layer onto the slab and lifted it off in several ways, and DFT relaxed only the highest point of the lowest one or two, with the height of its centre held and springs that keep its bonds from stretching far, which can raise it. A point whose layer then moved by over 0.8 Å is passed over, so the easiest way in may be lower. It lay 5.6 Å from the slab, and at -0.36 eV against the free molecule in rev-vdW-DF2. So no clear barrier over the gas was seen, but the potential may hide one further in. The layer moved by up to 0.4 Å in that relaxation, so a point further in may lie higher.", "in_rev-vdW-DF2": {"bonded": "Ir to 1 Al and 2 Ir; C to 1 Ir (×2)", "bonded_on_the_clean_face": "Ir to 1 Al and 2 Ir; C to 1 Al and 1 Ir; O to 1 Al; C to 1 Ir; Cl to 1 Al and 1 Ir", "bonds_to_the_slab_Å": {"Ir1–Al(s)": [2.52], "Ir1–Ir(s)": [2.8, 2.87], "C2–Ir(s)": [1.9], "C4–Ir(s)": [1.99]}, "own_bonds_Å": {"Ir1–C2": 2.3, "C2–O3": 1.17, "Ir1–C4": 2.04, "C4–O5": 1.19, "Ir1–C6": 1.87, "C6–O7": 1.15, "Ir1–Cl8": 2.35}, "bader_charge_e": -1.02, "bader_charges_e": {"Ir1": 0.17, "C2": 0.79, "O3": -1.08, "C4": 0.74, "O5": -1.11, "C6": 1.01, "O7": -1.08, "Cl8": -0.46}, "work_function_eV": {"the_layer_alone": 4.75, "with_it": 5.38}, "wavenumbers_cm-1": "64 83 93 94 104 110 119 129 155 207 250 314 331 417 429 441 464 480 493 531 563 1732 1867 2026", "to_the_nearest_spectators_Å": ["O3–H(l) 2.28", "O3–H(l) 2.33", "Cl8–H(l) 2.53"], "structure_Å": "Ir1 0.00 0.00 2.19; C2 -2.24 -0.45 1.87; O3 -2.85 -0.34 2.87; C4 -0.56 1.94 1.90; O5 -0.97 2.69 2.73; C6 1.26 0.59 3.44; O7 1.94 0.95 4.30; Cl8 -0.14 -1.95 3.49; Al(s) 0.98 -0.79 0.01; Ir(s) -0.10 1.72 -0.02; Ir(s) -1.77 -0.69 0.05; H(l) -4.05 -2.24 2.46; H(l) -4.92 0.62 2.43; H(l) -0.29 -4.18 2.29"}, "doubts": ["Some of these results are doubtful; see the notes after them."], "notes_on_the_results": {"doubts": ["In rev-vdW-DF2 4 of 5 starts of IrCl(CO)3* on the clean face didn't stay as they were. The lowest of those became Ir(CO)3* + Cl*, 0.40 eV below the given state, which may be short-lived.", "On PET-MAD 47 of 112 starts of IrCl(CO)3* on the clean face broke up, so it may split as it lands. Its state is only the lowest that stayed whole."]}, "run_times": ["a search for a fragment's layers with the learned potential PET-MAD (120 atoms): 3,620 s on 16 vCPUs (AMD EPYC).", "anneals by molecular dynamics, and relaxations with a learned potential, and not DFT (88 atoms): 142 s on one shared H100.", "relaxations with a learned potential, and not DFT, 2 runs (88 to 96 atoms): 1 to 2 s each on one shared H100.", "rev-vdW-DF2 relaxation of a slab in our DFT code, 11 runs (88 to 96 atoms): 93 to 391 s each on 16 vCPUs (AMD EPYC, Intel Xeon).", "rev-vdW-DF2 single point on a slab in our DFT code, with a search for lower electronic states, 7 runs (88 to 96 atoms): 20 to 280 s each on 16 vCPUs (AMD EPYC, Intel Xeon).", "a search for a fragment's poses with the learned potential PET-MAD (72 atoms): 858 s on 16 vCPUs (AMD EPYC).", "a search for a fragment's poses among spectators with the learned potential PET-MAD (96 atoms): 1,166 s on 16 vCPUs (Intel Xeon).", "a search for spectators' places around a held fragment with the learned potential PET-MAD (96 atoms): 168 s on 16 vCPUs (AMD EPYC).", "r²SCAN+rVV10 single point on a slab in our DFT code, with a search for lower electronic states, 4 runs (88 to 96 atoms): 96 to 361 s each on 16 vCPUs (AMD EPYC, Intel Xeon).", "optB88-vdW single point on a slab in our DFT code, with a search for lower electronic states, 4 runs (88 to 96 atoms): 45 to 178 s each on 16 vCPUs (AMD EPYC, Intel Xeon).", "RPBE single point on a slab in our DFT code, with a search for lower electronic states, 4 runs (88 to 96 atoms): 24 to 57 s each on 16 vCPUs (AMD EPYC, Intel Xeon).", "rev-vdW-DF2 force constants of an adsorbate by finite differences in our DFT code, 2 runs (96 atoms): 222 to 310 s each on 16 vCPUs (AMD EPYC).", "rev-vdW-DF2 relaxation with a molecule's height held in our DFT code, with the learned potential PET-MAD choosing the steps, 2 runs (96 atoms): 228 to 278 s each on 16 vCPUs (AMD EPYC)."]}